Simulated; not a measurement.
{"molecule": "WCl5(thf)", "what": "The cross section and rate for the ionisation of pentachloro(tetrahydrofuran)tungsten by electrons, with its polarisability, in the gas", "formula": "C4H8Cl5OW", "ligands": {"thf": "tetrahydrofuran"}, "about": "Each species is calculated as one molecule in vacuum, in its lowest form found. Molecules are chosen to fill series, and some have never been made.", "series": ["The ions of MCl5(thf), in the gas", "The ions of WCl5L (L neutral), in the gas"], "method": {"structure": "The lowest form found of the neutral, a doublet, from starts that the learned potential OrbMol-v2 proposed. It was relaxed in ωB97X-D3(BJ), in PySCF.", "cross_section": "The binary-encounter-Bethe (BEB) model of Kim and Rudd (Phys. Rev. A 50, 3954), a formula with no fitted constant, on the binding and kinetic energies of Hartree–Fock orbitals from PySCF 2.15.1. Those are in def2-TZVP. The level with the largest share (86%) of the orbital that ωB97X-D3(BJ)'s ion lacks is moved to ωB97M-V's vertical ionisation energy, as is any that lies above that, and the others keep Hartree–Fock's energies, which are often too deep. The rates depend strongly on those levels, so they're rougher than the peak. It's the total over all the ions that a collision gives, but leaves out excitation followed by autoionisation. Orbitals of like energies are listed together. Atoms beyond Ne have that basis uncontracted, and SBKJC core potentials, after Huo and Kim (Chem. Phys. Lett. 319, 576). Ionisation from those cores is left out.", "on_G₀W₀'s_levels": "The same sum, on ωB97X-D3(BJ)'s orbitals in that basis, with their binding energies from PySCF's G₀W₀ (density-fitted, by analytic continuation), and with no level moved. Each estimates a band of the photoelectron spectrum, without spin–orbit coupling, though beyond about 20 eV a real band often breaks up into satellites. Levels that DFT puts deeper than 40 eV only keep DFT's energies, and are marked so. A level's make-up is Löwdin's, in the free atoms' orbitals. Each spin has levels of its own, which only roughly stand for the ion's multiplets.", "dipole_and_polarisability": "ωB97M-V without its VV10 term, in PySCF, with all electrons in x2c-TZVPPall and diffuse functions. The polarisability is the electronic part alone, from the dipole in small static fields."}, "checks_against_measurements": ["On 1 measured peak cross section of a transition metal's compound, BEB on Hartree–Fock's levels is off by 0.30 Å² (2.0%), but that is too few to judge. BEB on G₀W₀'s levels is off by 9.7%.", "The rates, and the cross sections away from the peak, aren't checked.", "On 23 measured first photoelectron bands of transition metals' compounds (mostly closed shells), G₀W₀ is off by a mean of 0.25 eV (2.6%) and at most 0.7 eV, which passes the limit of 5% that was set beforehand. Their deeper levels aren't checked.", "On 16 measured polarisabilities (of hydrides, halides, three metallocenes and OsO4), ωB97M-V is off by a mean of 0.31 Å³ (3.6%), which passes the limit of 6% that was set beforehand, as do its trends. It had no case like this one, so this counts as unchecked."], "doubts": ["Some of these results are doubtful; see the notes after them."], "vertical_ionisation_energy_eV": {"ωB97M-V": 8.3, "PBE0-D3(BJ)": 7.94, "r²SCAN-D4": 7.65, "B2GP-PLYP-D3(BJ)": 7.72}, "Hartree–Fock_orbitals_[binding_eV,kinetic_eV,electrons]": [[10.6, 41.2, 1, "moved to the ionisation energy"], [11.5, 25.9, 3], [12.0, 25.4, 5], [12.2, 25.2, 3], [12.4, 24.5, 1], [12.8, 26.5, 2], [13.2, 42.9, 2], [13.7, 26.3, 2], [14.0, 22.8, 1], [14.2, 26.3, 3], [14.2, 32.3, 4], [14.6, 26.0, 2], [14.8, 28.5, 1], [14.9, 24.3, 2], [14.9, 33.3, 2], [15.6, 27.3, 2], [16.0, 34.1, 1], [16.2, 28.9, 2], [16.4, 35.9, 2], [16.9, 37.6, 2], [17.4, 27.1, 2], [18.1, 43.0, 2], [20.3, 33.6, 2], [20.6, 37.5, 2], [23.4, 37.6, 2], [23.7, 41.8, 2], [28.4, 36.2, 2], [28.9, 19.3, 2], [29.3, 16.2, 6], [30.1, 20.4, 2], [30.4, 33.9, 2], [39.6, 67.4, 2], [56.7, 50.6, 2], [58.2, 50.5, 2], [59.2, 50.2, 2], [98.7, 37.0, 2], [307.4, 436.0, 8], [562.0, 794.4, 2]], "BEB_cross_section_Å²": {"10 eV": 0.151, "12 eV": 0.416, "15 eV": 2.97, "20 eV": 9.64, "30 eV": 19.3, "50 eV": 27.7, "70 eV": 29.6, "100 eV": 28.9, "200 eV": 23.0, "500 eV": 13.5, "1000 eV": 8.17}, "its_peak": {"eV": 76, "Å²": 29.6}, "BEB_rate_coefficient_for_Maxwellian_electrons_m³_per_s": {"kT = 2 eV": {"value": 4.9e-16, "with_the_methods'_highest_and_lowest_ionisation_energies": [4.9e-16, 5.8e-16]}, "kT = 3 eV": {"value": 4.5e-15, "with_the_methods'_highest_and_lowest_ionisation_energies": [4.5e-15, 4.9e-15]}, "kT = 5 eV": {"value": 3.3e-14, "with_the_methods'_highest_and_lowest_ionisation_energies": [3.3e-14, 3.4e-14]}, "kT = 10 eV": {"value": 1.9e-13, "with_the_methods'_highest_and_lowest_ionisation_energies": [1.9e-13, 1.9e-13]}}, "on_G₀W₀'s_levels": {"G₀W₀_levels_[binding_eV,kinetic_eV,electrons,make-up]": [[8.2, 44.2, 1, "49% W 5d, 48% Cl 3p"], [10.5, 26.3, 3, "99% Cl 3p"], [10.9, 26.0, 6, "97% Cl 3p"], [11.2, 25.4, 3, "98% Cl 3p"], [11.5, 48.8, 2, "45% O 2p, 24% Cl 3p"], [11.6, 27.5, 2, "90% Cl 3p"], [12.4, 26.6, 2, "84% Cl 3p"], [12.8, 25.4, 3, "82% Cl 3p"], [13.0, 35.5, 2, "44% Cl 3p, 34% C 2p"], [13.1, 25.0, 1, "60% Cl 3p, 21% W 5d"], [13.2, 28.8, 2, "44% Cl 3p, 26% C 2p"], [13.2, 30.7, 2, "52% C 2p, 40% H 1s"], [13.5, 23.9, 2, "60% Cl 3p, 24% W 5d"], [13.6, 30.0, 2, "38% Cl 3p, 32% C 2p"], [13.7, 31.4, 2, "49% C 2p, 28% Cl 3p"], [13.9, 28.1, 2, "65% Cl 3p, 24% W 5d"], [14.4, 31.6, 2, "52% Cl 3p, 21% W 5d"], [14.8, 34.2, 1, "32% Cl 3p, 29% C 2p"], [14.9, 34.3, 1, "31% C 2p, 31% Cl 3p"], [15.5, 36.8, 2, "45% C 2p, 25% H 1s"], [16.1, 27.6, 2, "65% C 2p, 30% H 1s"], [16.3, 43.7, 2, "36% C 2p, 34% O 2p"], [18.3, 30.8, 2, "55% C 2p, 21% O 2p"], [18.5, 37.1, 2, "34% C 2p, 33% O 2p"], [21.0, 38.9, 2, "31% C 2p, 28% C 2s"], [21.0, 42.9, 2, "33% C 2s, 26% H 1s"], [24.5, 16.5, 6, "88% Cl 3s"], [24.5, 23.0, 2, "68% Cl 3s"], [24.5, 32.4, 1, "39% Cl 3s, 33% C 2s"], [24.6, 34.3, 1, "36% C 2s, 32% Cl 3s"], [25.3, 23.4, 2, "56% Cl 3s"], [26.0, 32.4, 2, "37% C 2s, 24% Cl 3s"], [33.5, 67.1, 2, "60% O 2s"], [51.7, 50.3, 4, "98% W 5p", "DFT's"], [52.3, 50.3, 2, "98% W 5p", "DFT's"], [87.9, 37.4, 2, "98% W 5s", "DFT's"], [281.4, 435.5, 8, "99% C 1s", "DFT's"], [525.5, 793.8, 2, "100% O 1s", "DFT's"]], "BEB_cross_section_Å²": {"10 eV": 0.163, "12 eV": 1.23, "15 eV": 5.49, "20 eV": 13.7, "30 eV": 24.9, "50 eV": 33.7, "70 eV": 35.2, "100 eV": 33.9, "200 eV": 26.5, "500 eV": 15.4, "1000 eV": 9.26}, "its_peak": {"eV": 70, "Å²": 35.2}, "BEB_rate_coefficient_for_Maxwellian_electrons_m³_per_s": {"kT = 2 eV": 8.6e-16, "kT = 3 eV": 7.3e-15, "kT = 5 eV": 4.8e-14, "kT = 10 eV": 2.5e-13}, "agreement": "Its first level, at 8.15 eV, is 1% below ωB97M-V's vertical ionisation energy without its spin–orbit shift. Its peak is 19% above that on Hartree–Fock's levels, and its rate at kT = 3 eV is 60% above theirs."}, "in_ωB97M-V": {"dipole_moment_D": 6.95, "mean_polarisability_Å³": 25.5}, "atoms_in_ωB97X-D3(BJ)_Å": "W 0.000 0.000 0.000; Cl -0.358 1.725 -1.503; Cl 0.198 -1.710 1.550; Cl 0.485 1.510 1.655; Cl -0.943 -1.453 -1.501; Cl 2.122 -0.275 -0.702; C -3.984 1.271 1.499; C -4.268 -0.205 1.214; C -2.875 -0.809 1.197; O -2.030 0.261 0.670; C -2.749 1.534 0.656; H -4.814 1.937 1.221; H -3.761 1.424 2.566; H -4.907 -0.681 1.972; H -4.751 -0.325 0.231; H -2.753 -1.678 0.539; H -2.499 -1.055 2.200; H -2.983 1.763 -0.393; H -2.070 2.299 1.053", "notes_on_the_results": {"doubts": ["ωB97M-V lies 0.36 eV outside the other functionals' range for the vertical ionisation energy, so the main value is unsure. In smaller compounds of transition metals where it did so, CCSD(T) usually lay towards the others."]}, "run_times": ["ωB97X-D3(BJ) relaxations of a neutral species, with its vibrations, and its single points in four functionals and with spin–orbit coupling, and its ions at that structure, its Hartree–Fock orbitals and its dipole in small fields, in PySCF (19 atoms): 4,489 s on 16 vCPUs (AMD EPYC).", "ωB97X-D3(BJ) single points of a neutral and its cation, with the neutral's Hartree–Fock orbitals and G0W0 levels, in PySCF (19 atoms): 1,093 s on 16 vCPUs (AMD EPYC)."]}